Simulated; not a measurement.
{"formula": "CuNbO3F", "space_group": "P-1", "property": "lattice thermal conductivity", "of": {"temperature_K": 600}, "method": {"name": "the phonons' Boltzmann equation with three-phonon, four-phonon and isotope scattering but none by spins, and wave-like tunnelling between branches, on forces from r²SCAN", "program": "The DFT code, phono3py 4.13 and FourPhonon 1.3, with our own scripts for the force constants", "known_error": "In our test of r²SCAN near 300 K on 7 crystals with such strongly damped phonons, it was typically a factor of 1.4 from the measured value, and mostly too low. None of those was a metal or a magnet, or held hydrogen."}, "notes": ["The conductivity is a mean over directions, for the perfect lattice as it is at 0 K, whether or not that survives to this temperature.", "The force constants were fitted to the forces in 70 randomly displaced supercells, with Born charges found by perturbation theory with PBEsol+U, on the crystal as relaxed in that, with a U of 7 eV on Cu.", "The forces are those of the antiferromagnetic state that was calculated, at 0 K. Heat that the spins carry is left out, and so is their scattering of phonons. That scattering would lower the lattice's part, above all where the spins are disordered. In our test at 300 K, MnF₂, MnO and MnTe, and NiO and Fe₂O₃ with a U, came out at 0.7 to 1.4 times their measured conductivities, but Cr₂O₃ at 3.4 times.", "The strongest bonds set the cubic forces' share, which says little of a loosely held atom.", "The carriers' medians are weighted by the heat that each mode carries, and that of the free path needn't be the product of the other two. These medians follow whichever modes still carry the heat, so more scattering can raise them.", "The carriers' speed along a direction is only its part that way, and the figures that name no direction are of the mean.", "Branches are counted from the lowest at each wavevector.", "The phonons' mesh has 637 wavevectors, and a listed mode's share of the heat is that of all its equivalent wavevectors together. The modes nearest Γ also stand for the longer waves that the mesh misses, so their shares, and those of the lowest frequencies, depend on the mesh. The four-phonon rates are sampled at random, so the lifetime and share of a mode that is scattered mostly that way can be far off.", "Tunnelling between branches is in the conductivity, and is left out of the shares of the heat and of the medians.", "The grains' walls are taken to scatter every phonon. The values by axis within one grain have the bulk crystal's tunnelling.", "An element's sites are numbered in the order in which the structure lists them.", "The heat capacity and the diffusivity too are the vibrations' alone.", "Wavevectors q are in the reciprocal axes of the conventional cell.", "The remaining notes are on the crystal's structure and ground state.", "r²SCAN can choose the wrong magnetic order, or give one to a crystal that really has none."], "caution": "Some of these results are doubtful; see the notes after them.", "values": {"conductivity_W_per_m_K": 3.8, "conductivity_by_axis_W_per_m_K": {"a": 4.0, "b": 2.7, "c": 4.4}, "principal_conductivities_W_per_m_K": [2.1, 4.4, 4.8], "isotopically_pure_conductivity_W_per_m_K": 3.8, "conductivity_in_100_nm_grains_W_per_m_K": 3.2, "conductivity_by_axis_within_one_100_nm_grain_W_per_m_K": {"a": 3.5, "b": 2.3, "c": 3.6}, "frequency_below_which_heat_is_carried_in_100_nm_grains_cm-1": {"50%": 87, "90%": 364}, "percent_of_heat_by_the_lowest_three_branches_in_100_nm_grains": 55, "lattice_thermal_diffusivity_mm2_per_s": 1.2, "isochoric_heat_capacity_MJ_per_m3_K": 3.07, "heat_carriers": {"median_free_path_nm": 11, "median_speed_km_per_s": 3.0, "median_lifetime_ps": 3.4, "percent_of_heat_capacity_that_carries_half_the_heat": 1.2}, "heat_carriers_along_the_best_direction": {"median_speed_km_per_s": 2.5, "median_lifetime_ps": 3.5, "percent_of_heat_capacity_that_carries_half_the_heat": 0.89}, "heat_carriers_along_the_worst_direction": {"median_speed_km_per_s": 1.5, "median_lifetime_ps": 3.0, "percent_of_heat_capacity_that_carries_half_the_heat": 1.1}, "frequency_below_which_heat_is_carried_cm-1": {"50%": 69, "90%": 331}, "percent_of_heat_by_frequency_cm-1": {"0 to 100": 62, "100 to 200": 19, "200 to 300": 7, "300 to 400": 5, "400 to 500": 1, "500 to 600": 1, "600 to 700": 2, "over 700": 3}, "percent_of_heat_by_branch": {"1": 20, "2": 25, "3": 18, "4": 4, "5": 4, "6": 2, "7 to 36": 26}, "modes_that_carry_the_most_heat": [{"branch": 2, "at": "q = (0, 0, 1/7)", "equivalent_wavevectors": 2, "frequency_cm-1": 25, "speed_km_per_s": 3.2, "lifetime_ps": 57, "percent_of_heat": 3.0}, {"branch": 1, "at": "q = (1/13, 0, 0)", "equivalent_wavevectors": 2, "frequency_cm-1": 21, "speed_km_per_s": 3.2, "lifetime_ps": 50, "percent_of_heat": 2.4}, {"branch": 3, "at": "q = (0, 1/7, 1/7)", "equivalent_wavevectors": 2, "frequency_cm-1": 56, "speed_km_per_s": 6.6, "lifetime_ps": 8.5, "percent_of_heat": 2.0}, {"branch": 3, "at": "q = (0, 1/7, 0)", "equivalent_wavevectors": 2, "frequency_cm-1": 44, "speed_km_per_s": 6.3, "lifetime_ps": 8.5, "percent_of_heat": 1.8}, {"branch": 3, "at": "q = (1/13, 0, 0)", "equivalent_wavevectors": 2, "frequency_cm-1": 45, "speed_km_per_s": 6.3, "lifetime_ps": 9.7, "percent_of_heat": 1.8}, {"branch": 2, "at": "q = (0, 1/7, 0)", "equivalent_wavevectors": 2, "frequency_cm-1": 23, "speed_km_per_s": 3.9, "lifetime_ps": 22, "percent_of_heat": 1.8}, {"branch": 3, "at": "q = (0, 0, 1/7)", "equivalent_wavevectors": 2, "frequency_cm-1": 59, "speed_km_per_s": 7.1, "lifetime_ps": 6.1, "percent_of_heat": 1.6}, {"branch": 1, "at": "q = (1/13, 1/7, 0)", "equivalent_wavevectors": 2, "frequency_cm-1": 21, "speed_km_per_s": 4.1, "lifetime_ps": 20, "percent_of_heat": 1.6}], "heat_capacity_weighted_anharmonic_linewidth_percent_of_frequency": 4.5, "cubic_forces_at_classical_thermal_displacements_percent_of_harmonic": 21, "four_phonon_percent_of_heat_carrying_phonons_scattering": 16, "tunnelling_percent_of_conductivity": 17}, "structure": {"cell": {"a": 3.779, "b": 6.62, "c": 6.593, "alpha": 66.76, "beta": 86.75, "gamma": 81.34}, "sites": [["Cu", "2i", 0.2136, 0.3552, 0.1914], ["Nb", "2i", 0.2352, 0.1641, 0.7798], ["O", "2i", 0.1759, 0.3955, 0.8878], ["O", "2i", 0.2217, 0.3079, 0.4892], ["O", "2i", 0.2516, 0.9179, 0.1458], ["F", "2i", 0.3331, 0.85, 0.7588]], "relaxed_in": "r²SCAN", "starting_structure": "a measured one from the Crystallography Open Database"}, "ground_state": {"method": "r²SCAN", "program": "dft", "energy_above_hull_meV_per_atom": 27, "magnetic_order": "antiferromagnetic"}, "notes_on_the_results": {"notes": ["The direction of the lowest principal value lies 31° from b.", "The conductivity would be 18% higher without four-phonon scattering, and unchanged in the relaxation-time approximation.", "Our own correction for the longest sound waves, which phono3py's mesh samples poorly, gives 11% of the conductivity.", "Tunnelling isn't calculated again for the mean values without four-phonon scattering, with one isotope of each element and in grains, but is held at 0.66 W/(m K).", "By the fitted force constants, the lowest optical mode at Γ is 101 cm⁻¹, with 79% of its kinetic energy on Cu and 12% on O; and the lowest mode of the waves that double the cell, at q = (0, 0, 1/2), is 37 cm⁻¹, with 56% of its kinetic energy on Nb and 25% on O (10% on O3). Under 40 cm⁻¹ the fit can be off by tens of cm⁻¹, and can hide a weak instability.", "At 600 K its phonons are strongly damped. Heat then also shifts their frequencies, which is left out, and can change the value by a third or more.", "A separate calculation of its harmonic spectrum, by frozen waves, found no imaginary mode at its own wavevectors.", "The remaining notes are on the crystal's structure and ground state.", "Without a U, the gap in r²SCAN of a compound with moments on an open d shell can be several times too narrow."]}, "run_times": {"this_property": ["Drawing of randomly displaced supercells: 2 s on 4 vCPUs (Intel Xeon).", "r²SCAN single point, 74 runs (spin-polarised): from 26 s (72 atoms, 2×2×2 k-mesh) to 4.0 min (120 atoms, 24 k-points) on 16 vCPUs, summing to 87 min.", "PBEsol+U single point, 3 runs (24 atoms, spin-polarised): from 8 s (36 k-points) to 16 s (144 k-points) on 16 vCPUs (AMD EPYC), summing to 35 s.", "PBEsol+U single point, 2 runs (24 atoms, 20 k-points, spin-polarised, light settings): 11 to 12 s each on 4 vCPUs.", "PBEsol+U search for the lowest filling of the orbitals, 2 runs (24 atoms, 8 k-points, spin-polarised, light settings): 11 to 27 s each on 4 vCPUs.", "PBEsol+U relaxation (24 atoms, 36 k-points, spin-polarised, 7 steps): 14 s on 16 vCPUs (AMD EPYC).", "PBEsol+U single point with band energies, 3 runs (24 atoms, 144 k-points, spin-polarised): from 20 s (bands at 44 k-points) to 29 s (bands at 123 k-points) on 16 vCPUs (AMD EPYC), summing to 71 s.", "PBEsol+U DFPT permittivity and Born charges with their ground state (24 atoms, 56 k-points, 64-point k-mesh for the field's response in a reduced basis, spin-polarised): 6.0 min on 16 vCPUs (AMD EPYC).", "phono3py and FourPhonon, phonon Boltzmann transport with three-phonon scattering and randomly sampled four-phonon processes, after a fit of force constants to given forces (12 atoms, 637 three-phonon q-points): 7.5 min on 16 vCPUs (Intel Xeon).", "Together these used 27 vCPU-hours."]}}